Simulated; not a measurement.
{"formula": "YFeNiSi2", "space_group": "I-4m2", "property": "phonon-limited electrical resistivity", "method": {"name": "An attempt at harmonic phonons and their coupling to each spin's electrons by linear response in PBEsol, without spin–orbit coupling", "program": "dft", "known_error": "It leaves out magnons and disorder of the spins, and in our tests it gave 0.24 to 0.79 times the measured resistivities of seven magnets that are ordered at 300 K, and Fe's current a polarisation of 21%, against 77% measured in a film (arXiv:2412.20531)."}, "notes": ["It's in PBEsol since we don't run r²SCAN's linear response on magnets.", "The remaining notes are on the crystal's structure and ground state.", "r²SCAN puts the magnetic metals Cr, Fe and Co too low in energy beside many of their compounds, so one that has been made can seem unstable, most of all where that element is among its competing phases.", "r²SCAN can give a metal moments that are too large, or that the real one lacks, and can choose the wrong order."], "values": {"resistivity_300K_microohm_cm": null}, "structure": {"cell": {"a": 3.969, "c": 9.572}, "sites": [["Y", "2a", 0, 0, 0], ["Fe", "2c", 0, 0.5, 0.25], ["Ni", "2d", 0, 0.5, 0.75], ["Si", "4e", 0, 0, 0.3705]], "relaxed_in": "r²SCAN", "starting_structure": "a calculated one from the Alexandria database"}, "ground_state": {"method": "r²SCAN", "program": "dft", "energy_above_hull_meV_per_atom": 10, "magnetic_order": "antiferromagnetic"}, "notes_on_the_results": {"notes": ["No value is given. PBEsol loses its moments, so the response would be of another state than the ground state's. Either state may be the real one."]}, "run_times": {"this_property": ["PBEsol single point, 3 runs (10 atoms): from 8 s (60 k-points, spin-polarised) to 23 s (600 k-points, spin-polarised) on 4 vCPUs (AMD EPYC), summing to 42 s.", "PBEsol relaxation (10 atoms, 256 k-points, spin-polarised, 8 steps): 14 s on 16 vCPUs (AMD EPYC).", "Together these used 6.5 vCPU-minutes."]}}